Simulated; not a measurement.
{"formula": "Sc5Rh4Si6", "space_group": "Immm", "property": "relaxed structure and formation energy", "method": {"name": "r²SCAN", "program": "dft", "known_error": "On alloys and other crystals with few anions or none in our tests, it missed measured formation enthalpies by 0.05 eV per atom and volumes by 1.5% on average. Its competing phases and elements may have used any of our builds. Put on one zero, their energies agreed within 0.13 meV per atom in nine of ten, but about one magnetic run in fifty ended in another state."}, "notes": ["A learned potential took the relaxation's first steps, and DFT finished it. No distortion of lower symmetry was looked for, except any that an order of spins or orbitals brings, so the crystal may be unstable against one.", "The hull is built from a list of measured and predicted phases of these elements, in the same method. Most of those were relaxed by a learned potential and then loosely by DFT, which in a few left the potential's cell as it was.", "In our tests the cohesive energies of 22 transition metals missed by 0.4 eV per atom on average, and a compound carries its elements' errors in proportion.", "The states at the Fermi level are averaged over about 0.1 eV.", "A label such as Sc1 counts that element's sites, in the structure's order.", "The formation energy is relative to hcp Sc (ferromagnetic in r²SCAN, unlike the real metal; the moments lower that metal by about 40 meV per Sc atom), fcc Rh and diamond Si.", "Our list of phases has no other structure of this formula, so none was compared."], "values": {"formation_energy_eV_per_atom": -1.072, "energy_above_hull_meV_per_atom": 8, "cohesive_energy_eV_per_atom": 5.73, "band_gap_eV": 0.0, "states_at_fermi_level_per_eV_per_atom": 0.45, "unenhanced_sommerfeld_coefficient_mJ_per_K2_per_mol_of_atoms": 1.05, "density_g_per_cm3": 5.45, "volume_Å3_per_atom": 16.34, "magnetic_order": "none", "dimensions_of_bonding": 3, "is_polar": false, "nearest_neighbours_Å": {"Rh–Si": 2.35, "Si–Si": 2.35, "Sc–Si": 2.7}, "neighbours": {"Sc1": "8 Si at 3.11 Å, 4 Rh at 3.34 Å and 6 Sc at 3.63 Å", "Sc2": "6 Si (2 at 2.71 and 4 at 2.82 Å), 4 Rh at 3.07 Å and 5 Sc (1 at 3.20, 2 at 3.40 and 2 at 3.63 Å)", "Sc3": "6 Si (2 at 2.70 and 4 at 2.84 Å), 6 Rh (2 at 2.82 and 4 at 3.04 Å) and 3 Sc (2 at 3.40 and 1 at 3.63 Å) [2 more Si at 3.52 Å]", "Rh": "4 Si (2 at 2.35, 1 at 2.42 and 1 at 2.51 Å), 6 Sc at 2.82 to 3.34 Å and 2 Rh at 2.92 Å", "Si1": "1 Si at 2.35 Å, 2 Rh at 2.42 Å and 6 Sc (2 at 2.70 and 4 at 2.82 Å)", "Si2": "3 Rh (2 at 2.35 and 1 at 2.51 Å), 1 Si at 2.48 Å and 5 Sc (1 at 2.71, 2 at 2.84 and 2 at 3.11 Å)"}, "lowest_mixture_of_other_formulas": [{"formula": "Sc3Rh2Si4", "space_group": "Pnma", "share_of_atoms": 0.6, "formation_energy_eV_per_atom": -1.018, "structure_is_by_analogy": true}, {"formula": "ScRhSi", "space_group": "Pnma", "share_of_atoms": 0.4, "formation_energy_eV_per_atom": -1.174, "structure_is_from": "the Materials Project"}], "energy_above_that_mixture_meV_per_atom": 8}, "structure": {"cell": {"a": 3.996, "b": 9.263, "c": 13.247}, "sites": [["Sc", "2a", 0, 0, 0], ["Sc", "4h", 0, 0.1728, 0.5], ["Sc", "4i", 0, 0, 0.274], ["Rh", "8l", 0, 0.2662, 0.1704], ["Si", "4j", 0.5, 0, 0.4112], ["Si", "8l", 0, 0.366, 0.3466]], "relaxed_in": "r²SCAN", "before_relaxation": {"source": "a calculated one, made by putting other elements into a structure from the Materials Project or the Crystallography Open Database and relaxing it with the learned potential PET-OMat", "space_group": "Immm", "cell": {"a": 3.994, "b": 9.352, "c": 13.269}, "sites": [["Sc", "2a", 0, 0, 0], ["Sc", "4h", 0, 0.1734, 0.5], ["Sc", "4i", 0, 0, 0.275], ["Rh", "8l", 0, 0.2666, 0.1704], ["Si", "4j", 0.5, 0, 0.4113], ["Si", "8l", 0, 0.3682, 0.3476]]}}, "notes_on_the_results": {"notes": ["The relaxed crystal is itself among the listed phases, one built by analogy with a form of Sc₅Pd₄Si₆.", "No lower state came from starting with parallel or opposed spins."]}, "run_times": {"relaxation_and_ground_state": ["The learned potential PET-MAD, first guess at the structure, which DFT may not use (15 atoms): 13 s on 4 vCPUs (AMD EPYC).", "r²SCAN single point, 4 runs (15 atoms): from 12 s (135 k-points, light settings) to 17 s (40 k-points, spin-polarised) on 4 vCPUs (AMD EPYC), summing to 59 s.", "r²SCAN single point, 9 runs: from 9 s (15 atoms, 135 k-points, spin-polarised, light settings) to 30 s (30 atoms, 90 k-points, spin-polarised, light settings) on 16 vCPUs (AMD EPYC), summing to 2.2 min.", "r²SCAN relaxation (15 atoms, 160 k-points, 6 steps): 12 s on 16 vCPUs (AMD EPYC).", "r²SCAN single point with band energies (15 atoms, 216 k-points, bands at 160 k-points): 12 s on 16 vCPUs (AMD EPYC).", "Together these used 46 vCPU-minutes."]}}